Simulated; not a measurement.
{"material": "amorphous SiO₂/largely crystalline HfO₂ with an oxide layer of 75% Na and 25% Dy", "family": "dipole layers between amorphous silica and largely crystalline hafnia", "design": {"dopant": "Na", "codopant": "Dy", "share": 25}, "added_cations_1e14_per_cm2": {"Dy": 1.81, "Na": 5.44}, "method": "Learned potentials made this structure. NEP89 quenched the two films, and PET-MAD relaxed them, and then, with every mass set to 25 u, melted the middle of the stack at 5000 K, held it at 3200 K for 4.5 ps, cooled it to 1400 K in 9 ps and then to 100 K, and relaxed it. r²SCAN in our DFT code at 500 eV (PAW, Γ point, dipole correction) then relaxed it for up to 12 steps, towards 0.12 eV/Å. Atoms tagged 0 stayed where the potentials put them, and those tagged 2 moved as one body. The undoped stacks' and crystalline oxides' values were calculated beforehand in our DFT code, with the same PAW files. A threshold shift is the vacuum step of a blank, which is the same stack with a layer of HfO₂, less this stack's. The learned potential is poor for open 4f shells, so it melted Y in place of Dy, and only the DFT relaxation tells the two apart. There Dy is trivalent, with its 4f electrons held in the core, so their levels are left out of the gap.", "check_against_measurements": "This method missed its check: for six elements, differences between mean shifts were 0.32 V off, where 0.25 was allowed and predicting no change gives 0.44. That supports a large change's direction, and not its size. The other quantities are unchecked. Measured with Dy alone, in other stacks: about −0.25 V from a 1 nm cap, of which an unknown share reached the interface (Van Elshocht et al., Journal of Vacuum Science and Technology B 27, 209, 2009). No measured shift was compared for Na.", "limits": "There is no silicon channel, gate metal or fixed charge, and the layer was put at the interface by hand. The potentials have no explicit long-range electrostatics. PET-MAD's energies favour large dipoles more than r²SCAN's do, so it probably exaggerates differences between layers. The slab's free faces can set its gap. The melt's height is fixed by an assumed volume for each oxide, which the added thickness mostly repeats.", "note": "This is one small glass. Its step scatters from glass to glass by 0.6 to 1.2 V, depending on the layer, so only the mean of many is a prediction. A state's shares are as our DFT code divides it among the atoms, and another division would give other shares.", "caution": "Some of these results are doubtful; see the notes after them.", "zero_of_the_shifts": "The blank only adds HfO₂ to HfO₂, which should shift nothing, yet its vacuum step lies 0.26 ± 0.05 V from that of the stack with no layer, for an unknown cause. So the zero of these shifts is unsure by about that much, and those from the blank were mostly more negative than the measured ones.", "threshold_shift_of_all_cells_V": {"mean": -1.34, "standard_error": 0.082, "cells": 127, "mean_from_the_stack_with_no_layer": -1.087}, "r2SCAN": {"vacuum_step_hafnia_less_silica_eV": -0.505, "slab_gap_eV": 4.076, "highest_filled_state_shares": {"O": 0.95, "Si": 0.0, "Hf": 0.04, "Na": 0.01, "Dy": 0.0}, "lowest_empty_state_shares": {"O": 0.58, "Si": 0.1, "Hf": 0.09, "Na": 0.18, "Dy": 0.05}, "threshold_shift_V": -0.597, "largest_force_left_eV_per_angstrom": 0.106, "dopants": {"Dy": {"effective_coordination_number": 4.72, "oxygen_bond_angstrom": 2.242, "share_of_its_oxygens_on_Si": 0.67, "share_of_its_oxygens_on_Hf": 0.44}, "Na": {"effective_coordination_number": 3.75, "oxygen_bond_angstrom": 2.404, "share_of_its_oxygens_on_Si": 0.55, "share_of_its_oxygens_on_Hf": 0.73}}, "Si_O_Si_bridges": 42, "oxygens_on_one_Si": 12, "O_O_bonds": 0}, "structure_from_the_learned_potentials": {"cell_angstrom": [10.5, 10.5, 28.0], "elements": "O Si O Si O O Si Si O Si O Si O O O O Si O O O O Si Si O O O Si O O O O O Si O O O O Si O O O O Si O O Si Si Si O O O Si O O Si O O O O O O Si Si O O O O O Si Si Si Si O O O O O Hf O Hf O Hf O O O O Hf O O O Hf O O O Hf Hf O O O O O Hf O O O Hf O O O O O Hf Hf Hf Hf Hf Hf O O Hf O O O O Hf Hf O Hf O O Hf O Hf O O O O Hf Hf Hf O O O O O Na O Na O Dy Na O Dy O Na Na O Na", "tags": "11000111100000111010100001100110101010001001010000001100100111111111110012121112111122121221121111122122122212211212212221221212222211112212121111111111111111", "positions_angstrom": [[9.24, 10.416, 14.754], [6.74, 2.493, 10.978], [5.775, 4.204, 5.331], [0.482, 7.724, 5.974], [7.397, 4.171, 7.341], [2.68, 3.384, 9.675], [5.804, 10.23, 10.741], [7.015, 5.542, 14.585], [5.731, 3.647, 11.519], [7.151, 4.893, 5.894], [1.87, 5.605, 8.21], [2.647, 4.184, 8.22], [4.549, 8.046, 6.232], [10.038, 4.964, 7.206], [6.802, 2.561, 9.385], [7.623, 5.261, 9.88], [6.55, 6.416, 9.522], [0.224, 9.252, 5.43], [7.534, 7.71, 9.558], [6.677, 8.81, 7.345], [5.991, 1.16, 11.511], [1.114, 0.074, 5.882], [10.056, 5.0, 5.574], [2.691, 8.866, 8.135], [0.391, 0.531, 7.251], [0.621, 2.402, 11.107], [2.14, 2.079, 10.533], [0.072, 7.45, 7.55], [1.223, 1.496, 5.101], [10.165, 6.193, 9.697], [1.19, 3.113, 13.851], [8.544, 4.627, 5.07], [2.966, 9.663, 9.597], [0.797, 4.043, 5.094], [2.879, 1.951, 11.972], [3.434, 2.932, 5.385], [7.045, 10.215, 9.7], [5.918, 7.465, 6.863], [4.088, 4.281, 7.484], [10.306, 6.548, 5.092], [0.964, 0.535, 13.251], [8.363, 1.619, 7.436], [0.286, 5.98, 8.23], [9.566, 3.71, 9.556], [2.669, 10.062, 5.936], [5.591, 5.183, 12.066], [9.507, 0.617, 8.058], [7.537, 9.067, 8.691], [5.611, 6.534, 8.155], [2.092, 7.518, 5.922], [8.942, 9.605, 8.163], [4.738, 3.371, 6.288], [8.347, 2.438, 11.452], [9.69, 1.028, 9.593], [7.131, 2.637, 7.825], [1.788, 3.089, 7.348], [9.511, 5.054, 11.913], [5.706, 2.26, 7.058], [6.842, 6.506, 5.926], [5.448, 5.417, 19.259], [2.2, 0.641, 9.724], [9.661, 2.373, 10.441], [0.103, 9.874, 14.053], [5.546, 6.296, 10.801], [10.194, 8.607, 13.158], [4.533, 10.09, 9.743], [5.845, 9.081, 11.85], [2.646, 8.658, 10.835], [2.001, 1.821, 13.38], [9.171, 5.076, 10.379], [1.808, 2.898, 5.71], [3.081, 8.616, 6.57], [1.549, 2.678, 18.629], [1.922, 9.052, 22.926], [7.738, 3.101, 17.572], [5.423, 9.05, 22.922], [4.982, 7.951, 19.069], [0.251, 6.813, 18.821], [1.206, 9.365, 15.205], [3.673, 2.652, 22.488], [7.266, 5.796, 17.438], [3.503, 2.22, 18.661], [6.716, 8.396, 17.136], [2.215, 7.903, 18.679], [3.676, 4.122, 21.097], [7.175, 4.121, 21.106], [5.74, 4.318, 17.476], [1.931, 6.609, 22.87], [0.06, 6.14, 16.962], [0.172, 4.125, 21.109], [7.172, 2.648, 22.493], [8.975, 7.888, 18.798], [5.348, 0.137, 19.253], [8.922, 6.608, 22.877], [3.683, 9.484, 18.697], [0.356, 1.142, 18.786], [3.806, 8.886, 16.815], [6.939, 5.189, 12.981], [9.91, 3.369, 16.014], [1.926, 3.801, 22.918], [7.177, 1.396, 20.906], [5.282, 7.774, 15.992], [3.681, 6.65, 20.912], [0.165, 1.399, 20.912], [7.277, 0.629, 16.869], [5.425, 5.239, 21.394], [0.17, 9.37, 21.112], [7.176, 6.648, 20.915], [6.516, 7.1, 14.563], [3.671, 9.37, 21.105], [8.921, 3.799, 22.926], [9.038, 4.782, 17.158], [3.597, 6.355, 18.761], [3.674, 7.901, 22.499], [2.987, 10.146, 15.48], [0.172, 7.904, 22.506], [8.923, 5.24, 21.402], [1.954, 0.026, 19.316], [5.424, 1.356, 22.858], [7.173, 7.9, 22.502], [3.672, 1.395, 20.906], [8.882, 0.54, 19.269], [7.175, 9.368, 21.108], [5.424, 6.606, 22.872], [8.74, 1.612, 15.921], [0.171, 2.652, 22.496], [3.408, 0.761, 17.297], [5.424, 10.484, 21.389], [0.175, 6.651, 20.92], [8.921, 9.051, 22.93], [1.921, 10.487, 21.395], [5.42, 3.798, 22.919], [7.038, 7.268, 18.781], [3.156, 1.383, 14.472], [4.138, 8.852, 14.362], [9.34, 5.238, 19.147], [1.921, 1.36, 22.863], [8.921, 10.488, 21.396], [7.03, 1.35, 18.684], [1.926, 5.241, 21.396], [3.74, 3.815, 17.479], [8.919, 1.357, 22.869], [1.881, 5.451, 19.307], [5.525, 2.713, 18.787], [4.317, 5.743, 12.842], [1.71, 3.446, 16.251], [8.597, 5.446, 14.999], [8.816, 9.379, 17.094], [6.116, 4.462, 15.413], [4.138, 7.89, 12.359], [7.799, 8.973, 13.359], [10.352, 0.836, 16.96], [9.553, 3.766, 13.707], [8.026, 2.407, 14.267], [10.424, 7.076, 14.905], [0.363, 8.051, 11.112], [4.519, 6.211, 16.898], [5.688, 2.484, 14.095]]}, "structure_after_r2SCAN": {"cell_angstrom": [10.5, 10.5, 28.0], "elements": "O Si O Si O O Si Si O Si O Si O O O O Si O O O O Si Si O O O Si O O O O O Si O O O O Si O O O O Si O O Si Si Si O O O Si O O Si O O O O O O Si Si O O O O O Si Si Si Si O O O O O Hf O Hf O Hf O O O O Hf O O O Hf O O O Hf Hf O O O O O Hf O O O Hf O O O O O Hf Hf Hf Hf Hf Hf O O Hf O O O O Hf Hf O Hf O O Hf O Hf O O O O Hf Hf Hf O O O O O Na O Na O Dy Na O Dy O Na Na O Na", "tags": "11000111100000111010100001100110101010001001010000001100100111111111110012121112111122121221121111122122122212211212212221221212222211112212121111111111111111", "positions_angstrom": [[8.906, 10.605, 14.554], [6.682, 2.484, 10.971], [5.775, 4.204, 5.331], [0.482, 7.724, 5.974], [7.397, 4.171, 7.341], [2.681, 3.394, 9.674], [5.757, 10.21, 10.726], [6.556, 5.589, 14.561], [5.63, 3.644, 11.393], [7.151, 4.893, 5.894], [1.87, 5.605, 8.21], [2.647, 4.184, 8.22], [4.549, 8.046, 6.232], [10.038, 4.964, 7.206], [6.815, 2.53, 9.378], [7.576, 5.256, 9.828], [6.528, 6.431, 9.523], [0.224, 9.252, 5.43], [7.533, 7.706, 9.549], [6.677, 8.81, 7.345], [5.918, 1.152, 11.471], [1.114, 0.074, 5.882], [10.056, 5.0, 5.574], [2.691, 8.866, 8.135], [0.391, 0.531, 7.251], [0.578, 2.424, 11.047], [2.108, 2.106, 10.544], [0.072, 7.45, 7.55], [1.223, 1.496, 5.101], [10.15, 6.176, 9.689], [0.748, 3.12, 13.765], [8.544, 4.627, 5.07], [2.942, 9.668, 9.6], [0.797, 4.043, 5.094], [2.737, 2.028, 12.04], [3.434, 2.932, 5.385], [7.024, 10.19, 9.713], [5.918, 7.465, 6.863], [4.088, 4.281, 7.484], [10.306, 6.548, 5.092], [0.789, 0.518, 13.185], [8.363, 1.619, 7.436], [0.286, 5.98, 8.23], [9.5, 3.716, 9.556], [2.669, 10.062, 5.936], [5.406, 5.155, 11.967], [9.507, 0.617, 8.058], [7.537, 9.067, 8.691], [5.611, 6.534, 8.155], [2.092, 7.518, 5.922], [8.942, 9.605, 8.163], [4.738, 3.371, 6.288], [8.292, 2.456, 11.467], [9.644, 1.035, 9.595], [7.131, 2.637, 7.825], [1.788, 3.089, 7.348], [9.353, 5.128, 11.908], [5.706, 2.26, 7.058], [6.842, 6.506, 5.926], [4.943, 5.463, 19.205], [2.208, 0.663, 9.745], [9.603, 2.384, 10.442], [-0.209, 9.965, 13.999], [5.5, 6.323, 10.77], [9.916, 8.658, 13.148], [4.517, 10.07, 9.694], [5.741, 9.073, 11.844], [2.604, 8.669, 10.83], [1.698, 1.902, 13.358], [9.11, 5.093, 10.361], [1.808, 2.898, 5.71], [3.081, 8.616, 6.57], [1.034, 2.702, 18.567], [1.401, 9.095, 22.872], [7.279, 3.13, 17.541], [4.901, 9.093, 22.868], [4.474, 7.991, 19.004], [-0.248, 6.85, 18.78], [0.794, 9.48, 15.245], [3.152, 2.695, 22.434], [6.764, 5.823, 17.402], [2.994, 2.273, 18.632], [6.26, 8.424, 17.081], [1.713, 7.935, 18.605], [3.154, 4.165, 21.043], [6.654, 4.164, 21.052], [5.223, 4.37, 17.426], [1.41, 6.652, 22.816], [-0.399, 6.145, 16.934], [-0.349, 4.168, 21.056], [6.651, 2.691, 22.439], [8.464, 7.906, 18.774], [4.838, 0.186, 19.196], [8.401, 6.651, 22.824], [3.174, 9.524, 18.647], [-0.165, 1.176, 18.74], [3.333, 8.952, 16.753], [6.689, 5.181, 12.972], [9.426, 3.41, 15.944], [1.405, 3.844, 22.864], [6.655, 1.438, 20.852], [4.807, 7.843, 15.962], [3.16, 6.693, 20.858], [-0.356, 1.442, 20.858], [6.765, 0.689, 16.774], [4.904, 5.282, 21.34], [-0.351, 9.413, 21.058], [6.654, 6.691, 20.861], [5.948, 7.112, 14.439], [3.15, 9.413, 21.051], [8.399, 3.842, 22.872], [8.543, 4.819, 17.12], [3.083, 6.383, 18.708], [3.153, 7.944, 22.445], [2.591, 10.252, 15.424], [-0.349, 7.946, 22.452], [8.401, 5.283, 21.348], [1.433, 0.064, 19.254], [4.903, 1.399, 22.804], [6.652, 7.943, 22.448], [3.15, 1.438, 20.852], [8.352, 0.549, 19.214], [6.654, 9.41, 21.054], [4.903, 6.649, 22.818], [8.245, 1.663, 15.829], [-0.35, 2.695, 22.442], [2.922, 0.816, 17.258], [4.902, 10.527, 21.335], [-0.346, 6.694, 20.866], [8.399, 9.094, 22.876], [1.4, 10.53, 21.341], [4.899, 3.841, 22.865], [6.528, 7.283, 18.748], [2.806, 1.544, 14.527], [3.758, 8.944, 14.306], [8.827, 5.271, 19.105], [1.4, 1.403, 22.809], [8.4, 10.531, 21.342], [6.527, 1.391, 18.612], [1.404, 5.284, 21.342], [3.212, 3.903, 17.477], [8.398, 1.4, 22.815], [1.366, 5.49, 19.26], [5.018, 2.754, 18.699], [4.065, 5.662, 12.651], [1.224, 3.522, 16.232], [8.122, 5.547, 15.032], [8.301, 9.479, 17.179], [5.632, 4.517, 15.36], [4.037, 7.88, 12.395], [7.554, 8.926, 13.333], [9.793, 0.862, 16.93], [9.094, 3.856, 13.704], [7.517, 2.513, 14.196], [10.127, 7.184, 14.949], [0.297, 8.038, 11.198], [4.032, 6.27, 16.841], [5.153, 2.557, 14.038]]}, "notes_on_the_results": {"known_limit": "Where our DFT code holds a lanthanide's 4f shell in the core, it uses pslibrary's PAW files with an added f projector. That projector was set by agreement with VASP, so a repeat in VASP isn't wholly independent. "}, "run_times": ["melt and quench of 2 cells with the learned potential PET-MAD, 64 runs (158 atoms): 2,603 to 5,170 s each on 4 vCPUs (AMD EPYC, Intel Xeon).", "r²SCAN relaxation in our DFT code, 127 runs (158 atoms): 119 to 779 s each on 16 vCPUs (AMD EPYC, Intel Xeon).", "HSE06 single point in our DFT code, 4 runs (158 atoms): 431 to 1,361 s each on 16 vCPUs (AMD EPYC, Intel Xeon)."]}